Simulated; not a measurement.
{"formula": "Lu2O3", "space_group": "R-3c", "property": "Seebeck coefficient against doping and temperature", "of": {"carriers": "electrons"}, "method": {"name": "Boltzmann equation at a constant relaxation time, on HSE06's bands with spin–orbit coupling, as our own script fitted them to its levels and r²SCAN's", "program": "The DFT code and BoltzTraP2 26.3.1", "known_error": "In our only tests with gaps over 1 eV in r²SCAN, on three oxides and TiCoSb, whose gaps reach 2.2 eV, it fell short of all 14 measured coefficients, typically by a third."}, "notes": ["BoltzTraP2 interpolated the bands from 139 k-points that symmetry leaves distinct, and misses further points near the edges by about 1 meV.", "Each mass is that of one parabolic band with as many electrons and the same conductivity or Seebeck coefficient.", "The values without an axis are for grains of all orientations side by side.", "While one sign of carrier conducts, the coefficient depends on how the relaxation time changes with energy, and not on its length. The second set of values has scattering in proportion to the density of states, which in doped crystals missed measurements by more, nearly always falling short, and sometimes had the wrong sign.", "The highest power factor is sought among the dopings of 10¹⁷ to 10²¹ per cm³ that give the coefficient the carriers' own sign, and leave the Fermi level within 0.5 eV of the gap.", "Doping only moves the Fermi level in the static crystal's bands, which is crude at 10²¹ per cm³. Phonon drag and polarons are left out, and whether the crystal can be so doped or so heated isn't calculated.", "The remaining notes are on the crystal's structure and ground state.", "The gap in r²SCAN is typically 20 to 30% too narrow, by our tests."], "caution": "Some of these results are doubtful; see the notes after them.", "structure": {"cell": {"a": 5.631, "c": 14.852}, "sites": [["Lu", "12c", 0, 0, 0.1426], ["O", "18e", 0.2946, 0, 0.25]], "relaxed_in": "r²SCAN", "starting_structure": "a calculated one from the Alexandria database"}, "values": {"net_doping_per_cm3": [1e+18, 1e+19, 1e+20, 1e+21], "seebeck_coefficient_microvolt_per_K": {"300 K": [-375, -187, -56, null], "600 K": [-465, -271, -105, null], "900 K": [-519, -323, -144, null]}, "seebeck_coefficient_with_scattering_by_density_of_states_microvolt_per_K": {"300 K": [-326, -146, -33, null], "600 K": [-415, -223, -68, null], "900 K": [-466, -271, -98, null]}, "seebeck_coefficient_by_axis_microvolt_per_K": {"a": {"300 K": [-375, -187, -55, null], "600 K": [-464, -270, -104, null], "900 K": [-517, -321, -142, null]}, "c": {"300 K": [-376, -188, -57, null], "600 K": [-467, -273, -107, null], "900 K": [-523, -327, -149, null]}}, "conductivity_over_relaxation_time_1e18_per_ohm_m_s": {"300 K": [0.069, 0.69, 6.4, null], "600 K": [0.067, 0.66, 6.2, null], "900 K": [0.064, 0.64, 6.0, null]}, "conductivity_over_relaxation_time_by_axis_1e18_per_ohm_m_s": {"a": {"300 K": [0.068, 0.67, 6.2, null], "600 K": [0.065, 0.64, 6.0, null], "900 K": [0.062, 0.61, 5.8, null]}, "c": {"300 K": [0.072, 0.72, 6.8, null], "600 K": [0.07, 0.7, 6.7, null], "900 K": [0.068, 0.68, 6.5, null]}}, "fermi_level_above_the_conduction_band_bottom_eV": {"300 K": [-0.05, 0.03, 0.19, null], "600 K": [-0.15, -0.02, 0.17, null], "900 K": [-0.27, -0.09, 0.15, null]}, "conductivity_mass_in_electron_masses": {"300 K": [0.41, 0.41, 0.44, null], "600 K": [0.42, 0.43, 0.45, null], "900 K": [0.44, 0.44, 0.47, null]}, "seebeck_mass_in_electron_masses": {"300 K": [0.4, 0.4, 0.41, null], "600 K": [0.4, 0.4, 0.41, null], "900 K": [0.41, 0.41, 0.42, null]}, "highest_power_factor_over_relaxation_time_1e10_W_per_m_K2_s": {"300 K": 2.6, "600 K": 7.1, "900 K": 13}, "doping_at_that_power_factor_per_cm3": {"300 K": 2e+19, "600 K": 6e+19, "900 K": 1e+20}, "seebeck_coefficient_at_that_power_factor_microvolt_per_K": {"300 K": -130, "600 K": -135, "900 K": -137}, "gap_of_these_bands_eV": 5.87}, "ground_state": {"method": "r²SCAN", "program": "dft", "energy_above_hull_meV_per_atom": 44, "magnetic_order": "none"}, "notes_on_the_results": {"notes": ["The bands are r²SCAN's, corrected by a fit to HSE06's own levels at 48 k-points. Near the edges the fit misses a point that is left out of it by about 15 meV, on average.", "The bands have a gap of 5.87 eV, against a gap of 4.37 eV in r²SCAN with spin–orbit coupling.", "Within 0.3 eV of their bottom, the conduction bands have minima at Γ (one valley). Near the valence band's top the fit misses one of HSE06's own levels by 61 meV.", "A null Seebeck coefficient at one doping is where the Fermi level would lie over 0.5 eV beyond the gap, which wasn't calculated.", "The remaining notes are on the crystal's structure and ground state.", "The crystal lies 44 meV per atom above another structure of this formula, a measured one (COD 1537844) in space group Ia-3."]}, "run_times": {"this_property": ["r²SCAN+SOC single point with band energies, 4 runs (10 atoms, 4×4×4 k-mesh): from 9 s (bands at 22 k-points) to 16 s (bands at 44 k-points) on 16 vCPUs (AMD EPYC), summing to 48 s.", "r²SCAN+SOC single point with band energies (10 atoms, 4×4×4 k-mesh, bands at 6 k-points): 11 s on 4 vCPUs (AMD EPYC).", "Gaussian-process model of a hybrid's correction to the bands, 4 runs: 1 to 2 s each on 4 vCPUs (Intel Xeon), summing to 6 s.", "HSE06+SOC single point with band energies, 3 runs (10 atoms, 3×3×3 k-mesh, light settings): from 61 s to 84 s (both of those: bands at 12 k-points) on 16 vCPUs (AMD EPYC), summing to 3.8 min.", "BoltzTraP2, band interpolation and Boltzmann transport (10 atoms, 10 bands, 139 irreducible k-points): 6 s on 4 vCPUs (Intel Xeon).", "BoltzTraP2, band interpolation and search for valleys (10 atoms, 10 bands, 139 irreducible k-points): 2 s on 4 vCPUs (Intel Xeon).", "Together these used 75 vCPU-minutes."]}}